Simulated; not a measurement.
{"formula": "LaSnBr5", "space_group": "P2_1/m", "property": "Mössbauer parameters", "of": {"nucleus": "119Sn"}, "method": {"name": "r²SCAN+rVV10", "program": "dft", "known_error": "In our tests its isomer shifts missed 27 measured ones by 0.12 mm/s on average, and its splittings were typically a quarter off, and too large for tin(II)."}, "notes": ["The parameters are for atoms at rest. Velocities are for the γ ray of 23.87 keV. The splitting has the sign of eQVzz, for the excited level's tabulated quadrupole moment Q of −132 mb (Stone, IAEA, INDC(NDS)-0833, 2021).", "The isomer shift is against CaSnO₃ or SnO₂, from the density at the nucleus by a straight line that is fitted to the measured shifts of 27 sites. How well it ranks similar crystals hasn't been tested.", "Spin–orbit coupling is left out, which can move the gradients at and beside Sn. In our tests it moved some heavy elements' by next to nothing, and Bi's in Bi₂Se₃ by over half.", "The remaining notes are on the crystal's structure and ground state.", "The gap of a halide in r²SCAN+rVV10 is typically 25 to 35% too narrow, by our tests."], "values": {"sites": {"Sn": {"isomer_shift_mm_per_s": 4.12, "quadrupole_splitting_mm_per_s": 0.47, "Vzz_1e21_V_per_m2": -5.43, "asymmetry": 0.55, "Vzz_axis": "towards a neighbouring Br"}}}, "structure": {"cell": {"a": 7.781, "b": 4.407, "c": 13.533, "beta": 89.03}, "sites": [["La", "2e", 0.082, 0.25, 0.1542], ["Sn", "2e", 0.5848, 0.25, 0.6347], ["Br", "2e", 0.1421, 0.25, 0.7779], ["Br", "2e", 0.1423, 0.25, 0.3775], ["Br", "2e", 0.4485, 0.25, 0.1771], ["Br", "2e", 0.6547, 0.25, 0.4289], ["Br", "2e", 0.806, 0.25, 0.9886]], "relaxed_in": "r²SCAN+rVV10", "starting_structure": "a calculated one from the Alexandria database"}, "ground_state": {"method": "r²SCAN+rVV10", "program": "dft", "energy_above_hull_meV_per_atom": 72, "magnetic_order": "none"}, "notes_on_the_results": {"notes": ["By Löwdin's projections, Sn's valence shell holds 1.96 s and 1.44 p electrons, of which the p orbital along the axis of Vzz holds 0.51 electrons, and the two across it 0.46 each on average. These counts move charge from anions to cations, so they compare only between sites with like neighbours, and to about 0.03 electron. In our tests an imbalance of under 0.2 electron followed the gradient poorly. In a few test crystals an s electron was worth about +3.6 mm/s of shift, and a p electron −0.4."]}, "run_times": {"this_property": ["r²SCAN+rVV10 single point with electric field gradients (14 atoms, 100 k-points): 7 s on 16 vCPUs (AMD EPYC).", "r²SCAN+rVV10 single point (14 atoms, 100 k-points): 10 s on 16 vCPUs (AMD EPYC).", "Together these used 4.5 vCPU-minutes."]}}